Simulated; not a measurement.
{"formula": "Cs2S2", "space_group": "Immm", "property": "band gap under pressure", "method": {"name": "r²SCAN+rVV10, from cells of slightly less and more volume with the shape and atoms relaxed, at 0 K", "program": "dft", "known_error": "In our tests of r²SCAN on nine mostly stiff crystals without moments, the gap's dE/d ln V was on average 1.0 eV from the measured one and its dE/dP 7 meV per GPa, though a soft crystal's error per GPa can be many times that."}, "notes": ["The remaining notes are on the crystal's structure and ground state.", "A real form can lie above another if it is made at high pressure or temperature. DFT can also misrank two forms, as r²SCAN puts rutile above anatase, and hcp Co above bcc.", "The gap in r²SCAN+rVV10 is typically 20 to 30% too narrow, by our tests."], "caution": "Some of these results are doubtful; see the notes after them.", "structure": {"cell": {"a": 5.091, "b": 7.387, "c": 8.821}, "sites": [["Cs", "4i", 0, 0, 0.2615], ["S", "4g", 0, 0.3571, 0]], "relaxed_in": "r²SCAN+rVV10", "starting_structure": "a measured one from the Crystallography Open Database"}, "values": {"gap_slope_with_pressure_meV_per_GPa": 23.2, "gap_slope_with_log_volume_eV": -0.32, "least_direct_gap_slope_with_log_volume_eV": -1.06, "hydrostatic_bulk_modulus_GPa": 13.9}, "ground_state": {"method": "r²SCAN+rVV10", "program": "dft", "energy_above_hull_meV_per_atom": 12, "band_gap_eV": 1.91, "magnetic_order": "none"}, "notes_on_the_results": {"notes": ["With 2% less and more volume (steps of 0.02 in ln V), and the shape and atoms relaxed, the pressure changes by +0.29 and −0.27 GPa, which is a bulk modulus of 13.9 GPa. Each 1% of volume changes a by 0.61%, b by 0.05% and c by 0.34%.", "The r²SCAN+rVV10 gap changes by +7 meV when squeezed and by −6 meV when stretched, so dE/d ln V is −0.32 eV and dE/dP is 23.2 meV per GPa.", "The least direct gap changes by +22 meV when squeezed and by −20 meV when stretched, so its dE/d ln V is −1.06 eV and its dE/dP is 75.9 meV per GPa.", "A slope of under 1 eV in the volume is within the method's error, so even its sign is unsure.", "The remaining notes are on the crystal's structure and ground state.", "Its volume ends 6% smaller and its cell's c ends 8% shorter than in the measured structure from which it began, which is beyond the usual error.", "The crystal lies 12 meV per atom above another structure of this formula, one built by analogy with a form of CsTe, in space group Pbam."]}, "run_times": {"this_property": ["r²SCAN+rVV10 relaxation in a fixed cell, 8 runs (4 atoms, 288 k-points): from 5 s (1 step) to 10 s (4 steps) on 16 vCPUs (AMD EPYC), summing to 56 s.", "r²SCAN+rVV10 single point with band energies, 3 runs (4 atoms, 72 k-points, bands at 55 k-points): 6 to 8 s each on 4 vCPUs (AMD EPYC), summing to 20 s.", "Together these used 16 vCPU-minutes."]}}